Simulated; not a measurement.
{"formula": "ZnSnSb2", "space_group": "I-42d", "property": "point defect", "of": {"defect": "Sb on Sn's site"}, "method": {"name": "HSE06 supercell at one k-point, with the atoms held where r²SCAN+rVV10 left them after a search in PBEsol, and corrected for its size", "program": "VASP 6.6.1, with our DFT code for the band gap and the permittivities, and pydefect 0.10.1 for the correction", "known_error": "This sort of defect wasn't checked systematically, but donors' levels deeper than 0.1 eV were 0.3 eV from measured ones on average, and anion vacancies' 0.5 eV."}, "notes": ["Charges from +1 to −1 were calculated, in a supercell of 48 atoms whose images lie 11.8 Å apart. There, at one mean-value k-point, away from Γ, VASP relaxed eight defect structures with PBEsol, and then, with r²SCAN+rVV10, the best at each charge that the defect held. A relaxation stops, often at its first step in the second functional, once it is predicted to gain under 4 meV more in the first or 8 meV in the second, and that gain is counted. One that runs out of steps may have up to 50 meV left. The size correction (after Kumagai and Oba) uses a static permittivity of 15.2 to 15.4 by axis, from our DFT code's perturbation theory with r²SCAN. That functional gives this crystal a direct gap of only 0.26 eV, so the permittivity is a rough one, from a coarse k-mesh that avoids the points of high symmetry.", "A shallow level's depth isn't the hybrid's own, since the model takes its mass and permittivity from the study in r²SCAN.", "The remaining notes are on the crystal's structure and ground state.", "With spin–orbit coupling a gap in r²SCAN+rVV10 is usually too narrow, so it needn't be nearer the real one than the gap without."], "caution": "Some of these results are doubtful; see the notes after them.", "values": {"host_band_gap_eV": 0.57, "stable_charges": [1, 0], "transition_levels": [{"charges": "+1/0", "above_valence_band_eV": 0.57, "below_conduction_band_eV": 0.0, "kind": "shallow donor"}]}, "structure": {"cell": {"a": 6.277, "c": 12.607}, "sites": [["Zn", "4a", 0, 0, 0], ["Sn", "4b", 0, 0, 0.5], ["Sb", "8d", 0.2234, 0.25, 0.125]], "relaxed_in": "r²SCAN+rVV10", "starting_structure": "a calculated one from the Materials Project"}, "ground_state": {"method": "r²SCAN+rVV10", "program": "our DFT code", "energy_above_hull_meV_per_atom": 0, "magnetic_order": "none"}, "notes_on_the_results": {"notes": ["VASP then ran HSE06 on three of the defect's structures and on the perfect cell, with the atoms held. Those are the states that were stable in r²SCAN or might become so, and the hybrid hasn't tested any other charge. The valence-band top is the perfect cell's highest level, moved by r²SCAN's step from its k-point to the true top, and the gap of 0.6 eV is HSE06's by our DFT code. Spin–orbit coupling is left out, and may narrow that gap by up to a few tenths of an eV.", "As the Fermi level rises through the gap, the defect's charge goes from +1 to 0. (+1/0) is shallow: no deeper state of its electron was found, and a hydrogen-like model with a calculated band mass of 0.053 free-electron masses binds it by under 0.01 eV. No negative state was found to be stable in the gap (though the crossing (+1/−1) lies only 0.17 eV inside the conduction band).", "Counting from the valence-band top, the study from r²SCAN+rVV10's energies, in the same gap, has (+1/0) at 0.38 eV.", "At a charge of +1, it has 4 Sb at 2.85 Å, where Sn had 4 Sb at 2.82 Å.", "At a charge of −1 the extra electrons spread widely from each of the search's usual starting structures that settled in PBEsol, whose conduction band lies too low. So four distorted starting structures were relaxed again at a k-point where that band lies 0.44 eV higher. The lowest structure that kept those electrons localised wasn't the best at that charge back at the usual k-point. A DX centre isn't ruled out.", "With so narrow a gap in r²SCAN the bands are far from parabolic, so the band mass is rough, and so is a shallow level's depth. Only the nearest neighbours are listed, so longer bonds may be left out.", "The remaining notes are on the crystal's structure and ground state.", "In r²SCAN+rVV10, a gap as narrow as this crystal's is often half the real one, or less."]}, "run_times": {"this_property": ["Our DFT code, r²SCAN single point, 2 runs (8 atoms): 7 s (36 k-points) and 10 s (147 k-points) on 4 vCPUs (AMD EPYC).", "Our DFT code, r²SCAN single point with band energies, 5 runs (8 atoms): from 10 s (75 k-points, bands at 4 k-points) to 23 s (5×5×5 k-mesh, bands at 61 k-points) on 4 vCPUs (AMD EPYC), summing to 68 s.", "Our DFT code, HSE06 single point with band energies, 2 runs (8 atoms, 75 k-points, bands at 3 k-points): 73 s to 1.9 min each on 16 vCPUs (AMD EPYC).", "Our DFT code, r²SCAN DFPT permittivity and Born charges with their ground state (8 atoms, 32 k-points): 4.1 min on 4 vCPUs (AMD EPYC).", "Our DFT code, r²SCAN DFPT Γ-point phonons with their ground state (8 atoms, 32 k-points): 21 min on 4 vCPUs (AMD EPYC).", "pydefect, finite-size charge corrections, 11 runs: 2 s each on 4 vCPUs, summing to 22 s.", "Its runs, timed or not, include those on the perfect crystal, and the semilocal search for the defect's structures."]}}